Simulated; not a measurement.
{"formula": "C8H2Ni2O6", "space_group": "R3m", "property": "electric field gradients and quadrupole couplings", "method": {"name": "r²SCAN+rVV10", "program": "our DFT code", "known_error": "In our tests on 74 crystals, none a known magnet or with a U, 83 quadrupole couplings lay typically 10% from the measured ones, but small ones can be far off, and in four salts with nearly degenerate d orbitals Fe's Mössbauer splittings were mostly 1.6 to 3 times too large."}, "notes": ["The gradients are for atoms at rest. Vzz is the tensor's principal value of largest size. A coupling is the size of eQVzz/h, for the isotope's tabulated quadrupole moment Q (Stone, IAEA, INDC(NDS)-0833, 2021). A site's number counts its element's sites in the structure's order.", "The gradient at Ni is less sure than the known error says. In our repeats of gradients over 0.3 × 10²¹ V/m² that passed our other checks, our DFT code's and VASP's sizes differed by over a quarter at 17 of 48 sites of Ni and 12 of 44 of Ir, against 4% of all others.", "The gradients are those of the magnetic state, whose order, uneven filling of the orbitals or slight distortion can give a site a gradient or an asymmetry that the structure's symmetry forbids. Where it makes a site's atoms differ, the largest is given. An NQR line leaves out the hyperfine field of that order, which would split it.", "Our tests had no ²H. Where water or a CH₃, NH₃ or NH₄ group turns, a measured coupling is an average, and can be far smaller.", "The remaining notes are on the crystal's structure and ground state.", "Without a U, the gap in r²SCAN+rVV10 of a compound with moments on an open d shell can be several times too narrow.", "r²SCAN+rVV10 can choose the wrong magnetic order, or give one to a crystal that really has none."], "caution": "Some of these results are doubtful; see the notes after them.", "structure": {"cell": {"a": 25.763, "c": 6.704}, "sites": [["Ni", "18c", 0.0078, 0.2971, 0], ["H", "9b", 0.1429, 0.8571, 0.2592], ["H", "9b", 0.1746, 0.8254, 0.9619], ["C", "9b", 0.1497, 0.8503, 0.4138], ["C", "9b", 0.1671, 0.8329, 0.8083], ["C", "18c", 0.0059, 0.4551, 0.3778], ["C", "18c", 0.0245, 0.4649, 0.1729], ["C", "18c", 0.0305, 0.4223, 0.0457], ["O", "18c", 0.0125, 0.3694, 0.1156], ["O", "18c", 0.0521, 0.2821, 0.2051], ["O", "18c", 0.0791, 0.3409, 0.8078]], "relaxed_in": "r²SCAN+rVV10", "starting_structure": "a measured one from the Crystallography Open Database"}, "values": {"sites": {"Ni": {"Vzz_1e21_V_per_m2": 9.69, "asymmetry": 0.49, "isotope": "61Ni", "quadrupole_coupling_size_MHz": 38.0, "highest_NQR_line_MHz": 19.7}, "H1": {"Vzz_1e21_V_per_m2": 2.83, "asymmetry": 0.02, "isotope": "2H", "quadrupole_coupling_size_MHz": 0.195, "highest_NQR_line_MHz": 0.147}, "H2": {"Vzz_1e21_V_per_m2": 2.93, "asymmetry": 0.07, "isotope": "2H", "quadrupole_coupling_size_MHz": 0.202, "highest_NQR_line_MHz": 0.155}, "C1": {"Vzz_1e21_V_per_m2": 4.18, "asymmetry": 0.09}, "C2": {"Vzz_1e21_V_per_m2": 1.22, "asymmetry": 0.01}, "C3": {"Vzz_1e21_V_per_m2": -3.33, "asymmetry": 0.59}, "C4": {"Vzz_1e21_V_per_m2": -1.05, "asymmetry": 0.2}, "C5": {"Vzz_1e21_V_per_m2": 3.31, "asymmetry": 0.85}, "O1": {"Vzz_1e21_V_per_m2": 11.6, "asymmetry": 0.55, "Vzz_axis": "towards a neighbouring C", "isotope": "17O", "quadrupole_coupling_size_MHz": 7.17, "highest_NQR_line_MHz": 2.04}, "O2": {"Vzz_1e21_V_per_m2": -11.1, "asymmetry": 0.99, "isotope": "17O", "quadrupole_coupling_size_MHz": 6.89, "highest_NQR_line_MHz": 1.83}, "O3": {"Vzz_1e21_V_per_m2": 14.1, "asymmetry": 0.95, "Vzz_axis": "towards a neighbouring C", "isotope": "17O", "quadrupole_coupling_size_MHz": 8.72, "highest_NQR_line_MHz": 2.32}}}, "ground_state": {"method": "r²SCAN+rVV10", "program": "our DFT code", "energy_above_hull_meV_per_atom": 265, "magnetic_order": "antiferromagnetic", "kind_of_order_is_decided_in_this_method": false}, "notes_on_the_results": {"notes": ["By Löwdin's projections, O1's p orbital along the axis of Vzz holds 1.46 electrons, and the two across it 1.74 each on average; O2's p orbital along the axis of Vzz holds 1.80 electrons, and the two across it 1.53 each on average; O3's p orbital along the axis of Vzz holds 1.42 electrons, and the two across it 1.77 each on average. These counts move charge from anions to cations, so they compare only between sites with like neighbours, and to about 0.03 electron. In our tests such counts followed large changes of a gradient, but not always those of about 10%.", "Where the asymmetry is near 1, Vzz's sign and axis say little.", "The remaining notes are on the crystal's structure and ground state.", "The magnetic order is undecided, since the lowest states are too close to rank with confidence.", "The gap depends on the order: in r²SCAN+rVV10 and on the same k-points, another state, with a net moment of 2.0 μB per formula unit, has a gap that is 0.12 eV narrower."]}, "run_times": {"this_property": ["Our DFT code, r²SCAN+rVV10 single point with electric field gradients (54 atoms, 54 k-points, spin-polarised): 3.0 min on 16 vCPUs (AMD EPYC).", "Our DFT code, r²SCAN+rVV10 single point (54 atoms, 54 k-points, spin-polarised): 4.2 min on 16 vCPUs (AMD EPYC).", "Together these used 1.9 vCPU-hours."]}}